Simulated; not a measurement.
{"formula": "Sr4NCl5", "space_group": "C2/m", "property": "Bader charges", "method": {"name": "r²SCAN+rVV10, with Bader's analysis of the density", "program": "our DFT code", "known_error": "In our tests on over 100 crystals, our DFT code's and VASP's mean charges of an element differed by 0.01 e in the median, and by about 0.3 e at most, in perchlorates, where our DFT code's match a calculation with all the electrons."}, "notes": ["A Bader charge is not an oxidation state: in a salt it's usually smaller, and in an alloy it also counts how the atoms share the space.", "Our own script averages the atoms' charges, and gives any maximum of the density on a bond between two like atoms of a non-metal or metalloid to those atoms.", "The remaining notes are on the crystal's structure and ground state.", "The gap of a halide in r²SCAN+rVV10 is typically 25 to 35% too narrow, by our tests."], "values": {"mean_charges_e": {"Sr": 1.53, "N": -2.03, "Cl": -0.82}, "mean_basin_volumes_Å3": {"Sr": 18.7, "N": 25.0, "Cl": 34.7}}, "structure": {"cell": {"a": 17.846, "b": 4.113, "c": 7.932, "beta": 107.95}, "sites": [["Sr", "4i", 0.1566, 0, 0.1129], ["Sr", "4i", 0.5005, 0, 0.2262], ["N", "2a", 0, 0, 0], ["Cl", "2c", 0, 0, 0.5], ["Cl", "4i", 0.3301, 0, 0.1392], ["Cl", "4i", 0.3313, 0, 0.6347]], "relaxed_in": "r²SCAN+rVV10", "starting_structure": "a calculated one from the Alexandria database"}, "ground_state": {"method": "r²SCAN+rVV10", "program": "our DFT code", "energy_above_hull_meV_per_atom": 89, "magnetic_order": "none"}, "run_times": {"this_property": ["Our DFT code, r²SCAN+rVV10 single point with Bader charges (10 atoms, 160 k-points): 5 s on 16 vCPUs (AMD EPYC)."]}}